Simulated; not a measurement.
{"formula": "C", "space_group": "Fd-3m", "property": "lattice thermal conductivity", "of": {"temperature_K": 600}, "method": {"name": "the phonons' Boltzmann equation with three-phonon, four-phonon and isotope scattering, and wave-like tunnelling between branches, on forces from r²SCAN", "program": "The DFT code, phono3py 4.13 and FourPhonon 1.3, with our own scripts for the force constants", "known_error": "In our test of r²SCAN near 300 K on 44 crystals that are bonded in three dimensions, it lay typically 13% above single crystals' measured values and 50% above polycrystals', and one in ten was off by a factor of 2."}, "notes": ["The conductivity is a mean over directions, for the perfect lattice as it is at 0 K, whether or not that survives to this temperature.", "The force constants were fitted to the forces in 72 randomly displaced supercells.", "The strongest bonds set the cubic forces' share, which says little of a loosely held atom.", "The carriers' medians are weighted by the heat that each mode carries, and that of the free path needn't be the product of the other two. These medians follow whichever modes still carry the heat, so more scattering can raise them.", "Branches are counted from the lowest at each wavevector.", "The phonons' mesh has 9,261 wavevectors, and a listed mode's share of the heat is that of all its equivalent wavevectors together. The modes nearest Γ also stand for the longer waves that the mesh misses, so their shares, and those of the lowest frequencies, depend on the mesh.", "The grains' walls are taken to scatter every phonon.", "Wavevectors q are in the reciprocal axes of the conventional cell.", "The remaining notes are on the crystal's structure and ground state.", "A real form can lie above another if it is made at high pressure or temperature. DFT can also misrank two forms, as r²SCAN puts rutile above anatase, and hcp Co above bcc.", "The gap in r²SCAN is typically 20 to 30% too narrow, by our tests."], "caution": "The crystal's structure or ground state is in some doubt; see the notes after the results.", "values": {"conductivity_W_per_m_K": 990, "isotopically_pure_conductivity_W_per_m_K": 1100, "conductivity_in_100_nm_grains_W_per_m_K": 400, "lattice_thermal_diffusivity_mm2_per_s": 210, "isochoric_heat_capacity_MJ_per_m3_K": 4.69, "heat_carriers": {"median_free_path_nm": 120, "median_speed_km_per_s": 9.6, "median_lifetime_ps": 11, "percent_of_heat_capacity_that_carries_half_the_heat": 17}, "frequency_below_which_heat_is_carried_cm-1": {"50%": 644, "90%": 908}, "percent_of_heat_by_frequency_cm-1": {"0 to 100": 1, "100 to 200": 7, "200 to 300": 5, "300 to 400": 7, "400 to 500": 9, "500 to 600": 13, "600 to 700": 17, "700 to 800": 17, "800 to 900": 13, "900 to 1000": 8, "over 1000": 3}, "percent_of_heat_by_branch": {"1": 37, "2": 36, "3": 26, "4": 0, "5": 1, "6": 0}, "modes_that_carry_the_most_heat": [{"branch": 1, "at": "q = (2/21, 2/21, 0)", "equivalent_wavevectors": 12, "frequency_cm-1": 147, "speed_km_per_s": 12, "lifetime_ps": 270, "percent_of_heat": 2.5}, {"branch": 3, "at": "q = (2/21, 0, 0)", "equivalent_wavevectors": 6, "frequency_cm-1": 159, "speed_km_per_s": 18, "lifetime_ps": 160, "percent_of_heat": 2.0}, {"branch": 1, "at": "q = (1/7, 1/7, 1/21)", "equivalent_wavevectors": 24, "frequency_cm-1": 224, "speed_km_per_s": 11, "lifetime_ps": 73, "percent_of_heat": 1.0}, {"branch": 3, "at": "q = (1/7, 1/21, 1/21)", "equivalent_wavevectors": 24, "frequency_cm-1": 268, "speed_km_per_s": 18, "lifetime_ps": 17, "percent_of_heat": 0.7}, {"branch": 1, "at": "q = (1/21, 1/21, 1/21)", "equivalent_wavevectors": 8, "frequency_cm-1": 93, "speed_km_per_s": 12, "lifetime_ps": 84, "percent_of_heat": 0.7}, {"branch": 2, "at": "q = (1/21, 1/21, 1/21)", "equivalent_wavevectors": 8, "frequency_cm-1": 93, "speed_km_per_s": 12, "lifetime_ps": 84, "percent_of_heat": 0.7}, {"branch": 1, "at": "q = (5/21, 1/7, 1/21)", "equivalent_wavevectors": 48, "frequency_cm-1": 306, "speed_km_per_s": 11, "lifetime_ps": 23, "percent_of_heat": 0.7}, {"branch": 3, "at": "q = (1/21, 1/21, 1/21)", "equivalent_wavevectors": 8, "frequency_cm-1": 145, "speed_km_per_s": 19, "lifetime_ps": 26, "percent_of_heat": 0.5}], "heat_capacity_weighted_anharmonic_linewidth_percent_of_frequency": 0.082, "cubic_forces_at_classical_thermal_displacements_percent_of_harmonic": 9, "four_phonon_percent_of_heat_carrying_phonons_scattering": 6, "tunnelling_percent_of_conductivity": 0}, "structure": {"origin_choice": 2, "cell": {"a": 3.56}, "sites": [["C", "8a", 0.125, 0.125, 0.125]], "relaxed_in": "r²SCAN", "starting_structure": "a measured one from the Crystallography Open Database"}, "measured": ["The measured thermal conductivity of the lattice is 2400 W/(m K), at room temperature, on a single crystal (Inyushkin et al., Physical Review B, 2018).", "Defects scatter too, so a real sample's value tends to lie below a perfect crystal's."], "ground_state": {"method": "r²SCAN", "program": "dft", "energy_above_hull_meV_per_atom": 113, "magnetic_order": "none"}, "notes_on_the_results": {"notes": ["The conductivity would be 12% higher without four-phonon scattering, and 18% lower in the relaxation-time approximation.", "Our own correction for the longest sound waves, which phono3py's mesh samples poorly, gives 3% of the conductivity.", "A separate calculation of its harmonic spectrum, by frozen waves, found no imaginary mode at its own wavevectors.", "The remaining notes are on the crystal's structure and ground state.", "Another structure of this formula, a measured one (COD 1200018) in space group R-3m, whose strongest bonds, judged by their lengths, form layers, lies 113 meV per atom below the crystal."]}, "run_times": {"this_property": ["Drawing of randomly displaced supercells: 1 s on 4 vCPUs (AMD EPYC).", "r²SCAN single point, 72 runs: from 3 s (18 atoms, 60 k-points) to 15 s (32 atoms, 28 k-points) on 4 vCPUs, summing to 7.3 min.", "r²SCAN single point, 4 runs (30 atoms): from 5 s (4×4×4 k-mesh) to 10 s (108 k-points) on 16 vCPUs (AMD EPYC), summing to 29 s.", "phono3py and FourPhonon, phonon Boltzmann transport with three-phonon scattering and randomly sampled four-phonon processes, after a fit of force constants to given forces (2 atoms, 9,261 three-phonon q-points): 1.9 min on 16 vCPUs (AMD EPYC).", "Together these used 67 vCPU-minutes."]}}